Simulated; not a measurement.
{"formula": "Sc2Te5O13", "space_group": "P-1", "property": "electronic permittivity and Born charges", "method": {"name": "HSE06 perturbation theory, with the ions held, on the structure from r²SCAN+rVV10", "program": "dft", "known_error": "In our tests of HSE06 on 19 crystals without moments, the electronic permittivity was typically 2% from the measured one, and at worst 35% too low."}, "notes": ["The indices and the reflectance, at normal incidence, hold well below the gap and above the vibrations, and the polarisability is by Clausius and Mossotti's relation. A single permittivity is a mean over directions, and the single index and the reflectance follow from the mean electronic permittivity. The principal indices are listed lowest first, and the birefringence is their spread.", "Tensors have x along a and y in the plane of a and b, and a Born tensor is that of the atom at its site's listed position, with a row for each direction of the field. An element's sites are numbered in the structure's order.", "The structure's stability wasn't tested in HSE06.", "The values leave out spin–orbit coupling.", "The remaining notes are on the crystal's structure and ground state.", "The gap in r²SCAN+rVV10 is typically 20 to 30% too narrow, by our tests."], "structure": {"cell": {"a": 6.598, "b": 8.531, "c": 10.371, "alpha": 86.46, "beta": 86.27, "gamma": 74.06}, "sites": [["Sc", "2i", 0.0105, 0.2548, 0.2463], ["Sc", "2i", 0.4478, 0.9563, 0.8093], ["Te", "2i", 0.1432, 0.86, 0.0991], ["Te", "2i", 0.1648, 0.2983, 0.6374], ["Te", "2i", 0.2657, 0.8984, 0.478], ["Te", "2i", 0.2888, 0.3813, 0.9745], ["Te", "2i", 0.4545, 0.4114, 0.2992], ["O", "2i", 0.0256, 0.8543, 0.5666], ["O", "2i", 0.0471, 0.3286, 0.0509], ["O", "2i", 0.0673, 0.7721, 0.2827], ["O", "2i", 0.0785, 0.5126, 0.6962], ["O", "2i", 0.1422, 0.0022, 0.9111], ["O", "2i", 0.2301, 0.0171, 0.1844], ["O", "2i", 0.3051, 0.7309, 0.7784], ["O", "2i", 0.3192, 0.2444, 0.2915], ["O", "2i", 0.3367, 0.0072, 0.6148], ["O", "2i", 0.3543, 0.2178, 0.7703], ["O", "2i", 0.3504, 0.4932, 0.1171], ["O", "2i", 0.449, 0.6854, 0.5193], ["O", "2i", 0.4794, 0.1763, 0.0152]], "relaxed_in": "r²SCAN+rVV10", "starting_structure": "a calculated one from the Materials Project"}, "values": {"electronic_permittivity": 4.37, "refractive_index": 2.09, "principal_refractive_indices": [2.047, 2.084, 2.14], "birefringence": 0.094, "reflectance_below_the_gap": 0.124, "electronic_polarisability_Å3_per_formula_unit": 35.3, "electronic_permittivity_tensor": [[4.48, -0.05, 0.11], [-0.05, 4.29, -0.12], [0.11, -0.12, 4.34]], "born_charges_e": [{"site": "Sc1", "mean": 4.3, "tensor": [[4.43, 0.18, -0.54], [-0.25, 4.5, -0.16], [-0.37, -0.21, 3.96]]}, {"site": "Sc2", "mean": 4.03, "tensor": [[4.13, -0.43, 0.16], [-0.06, 4.04, -0.41], [0.07, -0.23, 3.93]]}, {"site": "Te1", "mean": 4.67, "tensor": [[4.52, 0.6, -0.61], [-0.06, 4.24, -0.62], [-0.09, -0.8, 5.24]]}, {"site": "Te2", "mean": 4.14, "tensor": [[3.84, 0.26, -0.11], [0.23, 5.43, 0.63], [-0.46, 0.46, 3.14]]}, {"site": "Te3", "mean": 4.11, "tensor": [[4.82, -0.91, 0.45], [-0.44, 4.09, 0.35], [0.94, -0.2, 3.43]]}, {"site": "Te4", "mean": 4.04, "tensor": [[4.44, -0.16, 0.63], [-0.22, 4.04, 0.56], [0.27, 0.91, 3.63]]}, {"site": "Te5", "mean": 4.14, "tensor": [[3.63, -0.41, 1.15], [-0.25, 2.98, -1.47], [1.11, -1.27, 5.8]]}, {"site": "O1", "mean": -2.33, "tensor": [[-2.9, 0.2, 0.92], [0.25, -1.89, 0.63], [-0.16, 0.6, -2.19]]}, {"site": "O2", "mean": -2.19, "tensor": [[-2.95, -0.37, 1.03], [0.04, -1.69, 0.09], [0.16, 0.25, -1.94]]}, {"site": "O3", "mean": -2.39, "tensor": [[-2.5, -0.72, 1.41], [-0.81, -1.59, 0.95], [0.74, 0.43, -3.08]]}, {"site": "O4", "mean": -2.38, "tensor": [[-1.3, -0.04, -0.13], [0.06, -4.48, -1.28], [-0.1, -0.28, -1.38]]}, {"site": "O5", "mean": -2.29, "tensor": [[-2.52, 0.82, 0.5], [0.79, -2.0, 0.44], [0.08, 0.88, -2.35]]}, {"site": "O6", "mean": -2.18, "tensor": [[-2.51, -1.04, -0.57], [-0.29, -2.32, -0.59], [-0.34, -0.66, -1.71]]}, {"site": "O7", "mean": -1.97, "tensor": [[-2.9, 0.63, 0.26], [-0.11, -1.63, 0.03], [0.11, -0.17, -1.4]]}, {"site": "O8", "mean": -2.06, "tensor": [[-2.84, -0.62, -0.28], [-0.02, -1.94, -0.14], [-0.02, 0, -1.4]]}, {"site": "O9", "mean": -2.3, "tensor": [[-1.79, -0.27, -0.91], [-0.23, -2.48, -0.73], [-0.45, -0.64, -2.62]]}, {"site": "O10", "mean": -2.17, "tensor": [[-1.6, 0.27, -1.02], [0.15, -2.44, -0.07], [-0.31, -0.31, -2.48]]}, {"site": "O11", "mean": -2.4, "tensor": [[-1.89, -0.34, -1.4], [-0.3, -1.7, 0.03], [-0.97, -0.14, -3.62]]}, {"site": "O12", "mean": -2.5, "tensor": [[-1.81, 1.26, -0.69], [0.72, -2.64, 1.06], [-0.38, 1.2, -3.04]]}, {"site": "O13", "mean": -2.26, "tensor": [[-2.33, 1.1, -0.25], [0.79, -2.52, 0.72], [0.17, 0.18, -1.91]]}]}, "ground_state": {"method": "r²SCAN+rVV10", "program": "dft", "energy_above_hull_meV_per_atom": 0, "magnetic_order": "none"}, "run_times": {"this_property": ["HSE06 single point (40 atoms, 8 k-points): 50 s on 16 vCPUs (Intel Xeon).", "HSE06 DFPT permittivity and Born charges with their ground state (40 atoms, 8 k-points, further k-points of its own for the field's response): 5.7 min on 32 vCPUs (Intel Xeon).", "Together these used 3.3 vCPU-hours."]}}